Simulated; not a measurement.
{"formula": "K3CuGe4", "space_group": "Pmmn", "property": "spin–orbit splittings at the band edges", "method": {"name": "r²SCAN with spin–orbit coupling", "program": "dft", "known_error": "In our tests on 11 semiconductors with no atom heavier than tellurium, r²SCAN's split-off energies were typically 5% under the measured ones (in Carrier and Wei, arXiv:cond-mat/0403409), while its gaps are usually too narrow, and its spin splittings have had only one test against measurement (Sakano et al., arXiv:1205.3005)."}, "notes": ["The bands, and so the gap, were made self-consistent with spin–orbit coupling, with no atom moved.", "The crystal has an inversion, which with time reversal keeps every level twofold, so no band's spins are split.", "Coordinates of k are in the reciprocal axes of the conventional cell.", "The remaining notes are on the crystal's structure and ground state.", "In an intermetallic compound, boride, carbide or silicide of a transition metal, the gap in r²SCAN can be too wide as well as too narrow."], "structure": {"origin_choice": 2, "cell": {"a": 6.665, "b": 11.987, "c": 5.841}, "sites": [["K", "2a", 0.25, 0.25, 0.0628], ["K", "4e", 0.25, 0.0131, 0.6627], ["Cu", "2b", 0.25, 0.75, 0.8094], ["Ge", "4e", 0.25, 0.6388, 0.1619], ["Ge", "4f", 0.5503, 0.25, 0.5452]], "relaxed_in": "r²SCAN", "starting_structure": "a calculated one from the Alexandria database"}, "values": {"r²SCAN_gap_without_the_coupling_eV": 1.08, "r²SCAN_gap_with_the_coupling_eV": 1.08, "valence_top_at": "zone-boundary point k = (0.5, 0.5, 0.5)", "conduction_bottom_at": "zone-boundary point k = (0.5, 0.5, 0)", "valence_spin_splitting_meV": 0, "valence_spin_splitting_coefficient_α_eV_Å": 0, "conduction_spin_splitting_meV": 0, "conduction_spin_splitting_coefficient_α_eV_Å": 0}, "ground_state": {"method": "r²SCAN", "program": "dft", "energy_above_hull_meV_per_atom": 0, "magnetic_order": "none"}, "notes_on_the_results": {"notes": ["Without the coupling, neither edge is a threefold level that lies clear of the other bands, so no split-off energy is given."]}, "run_times": {"this_property": ["r²SCAN+SOC single point with band energies (16 atoms, 24 k-points, with a search for the band edges over many further k-points): 19 s on 16 vCPUs (Intel Xeon)."]}}